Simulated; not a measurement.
{"property": "capture of carriers at a defect's level", "host": "β-Ga₂O₃", "formula": "Ga2O3", "space_group": "C2/m", "defect": "Hf on a site of Ga next to a vacancy of Ga", "symbol": "Hf_Ga–v_Ga", "level": "(+2/+1)", "lies_on": "site 1 of Ga's 2 kinds (4 O at a mean 1.84 Å in the crystal) and site 1 of Ga's 2 kinds (4 O at a mean 1.84 Å in the crystal)", "series": ["Capture at the levels of Hf_Ga–v_Ga in β-Ga₂O₃", "Capture at the (+2/+1) level of Hf_Ga in β-Ga₂O₃, alone and with a neighbouring defect", "Capture at the (+2/+1) level of v_Ga in β-Ga₂O₃, alone and with a neighbouring defect"], "method": "Every value is calculated by DFT, and not measured, in our plane-wave PAW DFT code. Each is under its method's name: the screened hybrid HSE06; DD-r²SCAN, which is r²SCAN with a share of 1/ε∞ = 0.265 of unscreened exact exchange; the middle-range hybrid HISS; or plain r²SCAN, whose gap is too narrow. The cell has 170 sites, on r²SCAN's lattice, with one mean-value k-point and smooth cutoffs centred on 510 eV (HSE06 and HISS) and 540 eV (DD-r²SCAN and r²SCAN). Each charge's start came from a search of many sites, shapes and spins in r²SCAN and HSE06, on an earlier build, or from further HSE06 relaxations that bettered it. HSE06 relaxed those starts. To find two states that a downhill path joins, one charge's structure is then given the other charge and relaxed. Each method relaxed both states at those spins, and followed each along the line through the minima, with closed shells kept unpolarised. Lower electronic states were searched for at both minima's structures, and not at the other points. The points take a looser SCF tolerance than the default, which moved a test's energy by under 0.2 meV. Where the carrier leaves its orbital on the defect, the difference of the two curves is extended as a straight line. Levels have Kumagai and Oba's correction (Phys. Rev. B 89, 195205), and count from that method's own band edges. The ions beyond the cell are added, as a second vibration that a point charge displaces, to the relaxation energies, Huang–Rhys factors, light, barriers and cross-sections. Cross-sections follow Alkauskas, Yan and Van de Walle (Phys. Rev. B 90, 075202), on each method's anharmonic curves. All take HSE06's electron–phonon coupling with the bands within 26 meV of the edge, uncorrected for the cell's charge, and a point charge's Sommerfeld factor at HSE06's harmonic mean mass. That analysis is by our own code. There is no spin–orbit coupling, dispersion term, vibrational entropy or narrowing of the gap by vibrations.", "lab_check": {"result": "This kind missed most of the marks that were set before it was compared with measurements. Only its levels passed. The figures are HSE06's, mostly for Si, Ge and GaN, and no gate oxide or silicon nitride was checked.", "levels": "Passed in HSE06 and DD-r²SCAN, and missed in the other two. 55 of 57 were found, and missed by 0.13 eV on average (10% of the gap), and by up to 0.67. DD-r²SCAN's missed by 0.13, HISS's by 0.18 and r²SCAN's by 0.28. Differences within a host missed by 0.14 eV, which is 90% of their mean size, though those over 0.2 eV had the right sign in 93% of pairs. The only three in oxides (Ga₂O₃ and ZnO) were all about 0.4 eV too shallow (34 to 71% of their depth). HSE06's gaps of GaN and AlN are 8% too narrow, and the other hybrids' 5 to 16% too wide. Oxides' gaps may be further off.", "relaxation_energies": "Missed. 20 were too large by 0.17 eV on average (53% of the measured mean), as an offset and not a factor, and the other hybrids' were larger still. In GaN about 0.07 eV of that comes from how the measured ones are defined. Changes within a host were good to 28%, and those over 0.1 eV had the right sign in 96% of pairs. Ten phonon energies were 37% too low, largely as they leave out the ions beyond the cell.", "light": "Missed. All 16 energies were too low, by 0.45 eV on average (17%; DD-r²SCAN's missed by 12% and HISS's by 11%) and by up to 1.3 in ZnO, though changes over 0.2 eV within a host all had the right sign. Ten widths in GaN were within 11% on average, but their order was unreliable.", "cross_sections": "Missed badly. 30 of 44 got a value. The 16 that release under three times their relaxation energy were off by a median factor of 10, and by up to 10⁵. The other 14 were off by a median factor of about 6,000, and by up to 10¹⁰ or more, nearly all too low, as were all 7 at attractive centres.", "barriers": "Missed. The cross-sections' own had a value for only 11, which missed by 0.02 eV on average, or as much as their size. Of the 16 classical barriers on the curves, 8 were under 0.1 eV, and the rest were 0.12 to 2.3 eV. So a high barrier or a small cross-section here doesn't show that the real capture is slow."}, "known_error": "A random sample, of 69 levels of 25 defects, was repeated in HSE06 in a cell about twice as large, at one k-point. In gaps over 2 eV the levels moved by 0.3% of the gap on average, the relaxation energies by 1.5% of their mean and the barriers by 5% of theirs. In narrower gaps those were 1.3%, 7% and 27%, the last mostly in a few cases. Cross-sections typically moved under twofold, but at worst by over 10⁵ (in Ge). By the later, fuller set of those repeats, about one in nine distances between the minima, and one in seven Huang–Rhys factors, moved by 10% or more. Searching 26 crossings in all coordinates changed their barriers by about 20% of their mean, and lowered 5 by over 0.1 eV. In a small cell, VASP's HSE06 repeated 172 sums of the two relaxation energies to 0.3% of their mean in the wider gaps, and to 0.5% in the narrower. In one more it ended in another electronic state, and was 55% higher. A barrier that rests on an extended curve is rough. Searching 61 defects again, with three times the random moves, found a lower state at 7 of their 183 stable charges (4%).", "definitions": "Q is the mass-weighted distance along the straight line from the higher charge's minimum (x = 0) to the lower's (x = 1). A charge's relaxation energy is its energy at the other's structure above its own minimum. Its phonon energy is from the cell's curvature along Q about that minimum, and its Huang–Rhys factor counts the phonons in its relaxation. A barrier on the curves is the least classical energy at which the two states meet, with the carrier at its band's edge. Tunnelling or a crossing off the line can make a real activation energy far lower, and a repulsive centre's field adds to it. Marcus's is (released − λ)²/4λ, for the mean relaxation energy λ, where the two are within twofold. A capture is inverted if it releases more than the final charge's relaxation energy. Light's energies are vertical ones, between the level and that band's edge. They're given where they lie in the gap and both charges keep the carrier on the defect, and don't show that it glows. A width is at half height, for a Gaussian. It takes one vibration along the line for all those in the cell, and so is narrower than they would give wherever soft and stiff ones both take part. A cross-section is for direct capture by many phonons alone, into one final structure, and is the coefficient over √(3kT/m), with the density-of-states mass. It leaves out capture through excited or hydrogen-like states, other vibrations, Auger capture and light, so a real one can be far larger. The carrier is taken to be in its band, though many oxides trap holes by themselves. A host's atom between the sites, with an empty site beside it, has sometimes just swung aside by about 1 Å, with its bonds whole. A small v is a vacancy.", "notes_with_values_in_HSE06_unless_they_name_another_method": ["In this host HSE06 traps a hole with no defect, about 0.24 eV from its band's edge. So a defect binds one only by as much as its level is deeper than that.", "Some of these results are doubtful; see the notes after them."], "band_gap_eV": {"HSE06": 4.21, "DD-r²SCAN": 5.54, "HISS": 5.39, "r²SCAN": 3.02}, "level_above_valence_band_eV": {"HSE06": 1.24, "DD-r²SCAN": 1.98, "HISS": 1.82, "r²SCAN": 0.37}, "distance_between_the_minima_u½Å": {"HSE06": 6.89, "DD-r²SCAN": 6.98, "HISS": 6.84, "r²SCAN": 6.73}, "longest_move_of_an_atom_Å": {"HSE06": 0.68, "DD-r²SCAN": 0.69, "HISS": 0.67, "r²SCAN": 0.64}, "part_of_each_relaxation_energy_from_ions_beyond_the_cell_eV": 0.3, "states": [{"charge": 2, "net_spin_μB": 2, "structure_in_HSE06": "One O lies 0.95 Å from a 4-fold site of Ga, with 1 O at 1.19 Å. One Hf lies 0.30 Å from a 4-fold site of Ga, with 5 O at 1.85 to 2.81 Å. A 3-fold site of O is empty, 1.14 Å from the O and 4.48 Å from the Hf. Those two atoms are 3.72 Å apart. Of the host's other atoms, these have drawn together: Ga–O from 3.30 to 2.17 Å. Of the host's other atoms, these have drawn apart: Ga–O from 1.94 to 2.53 Å and O–Ga from 1.94 to 2.95 Å.", "relaxation_is_a_rough_one_from_an_extended_curve_in": "r²SCAN", "relaxation_energy_eV": {"HSE06": 1.45, "DD-r²SCAN": 1.62, "HISS": 1.72, "r²SCAN": 0.98}, "phonon_energy_meV": {"HSE06": 20, "DD-r²SCAN": 21, "HISS": 20, "r²SCAN": 17}, "Huang_Rhys_factor": {"HSE06": 62.0, "DD-r²SCAN": 68.0, "HISS": 75.0, "r²SCAN": 45.0}}, {"charge": 1, "net_spin_μB": 1, "structure_in_HSE06": "One Hf lies 0.38 Å from a 4-fold site of Ga, with 5 O at 1.84 to 2.75 Å. A 4-fold site of Ga is empty, 2.72 Å from the Hf. Of the host's other atoms, these have drawn together: O–O from 2.95 to 1.30 Å. Of the host's other atoms, these have drawn apart: O–Ga from 1.94 to 2.95 Å and O–Ga from 1.94 to 2.96 Å.", "relaxation_energy_eV": {"HSE06": 2.55, "DD-r²SCAN": 2.69, "HISS": 2.75, "r²SCAN": 2.19}, "phonon_energy_meV": {"HSE06": 30, "DD-r²SCAN": 31, "HISS": 31, "r²SCAN": 29}, "Huang_Rhys_factor": {"HSE06": 79.0, "DD-r²SCAN": 80.0, "HISS": 82.0, "r²SCAN": 70.0}}], "electron_capture": {"reaction": "Hf_Ga–v_Ga(+2) + e⁻ → Hf_Ga–v_Ga(+1)", "centre": "attractive", "energy_released_eV": {"HSE06": 2.97, "DD-r²SCAN": 3.56, "HISS": 3.57, "r²SCAN": 2.65}, "barrier_rests_on_an_extended_curve_in": "HSE06, DD-r²SCAN and r²SCAN", "barrier_on_the_curves_eV": {"HSE06": 0.03, "r²SCAN": 0.04}, "Marcus's_barrier_eV": {"HSE06": 0.12, "DD-r²SCAN": 0.23, "HISS": 0.2}, "emitted_light_eV": {"HSE06": 0.42, "DD-r²SCAN": 0.87, "HISS": 0.82, "r²SCAN": 0.46}, "its_width_at_0_K_eV": {"DD-r²SCAN": 0.51, "HISS": 0.53}, "absorbed_light_that_frees_the_carrier_eV": {"DD-r²SCAN": 5.18, "HISS": 5.29}, "doubts_on_the_cross_section": "In HSE06, DD-r²SCAN, HISS and r²SCAN the curves cross close to the minimum at which the coupling was taken, where a coupling that is linear in the move vanishes, so the cross-section may be off tenfold or more, mostly by being too small. An attractive centre often captures much faster through its hydrogen-like states.", "direct_multiphonon_cross_section_at_300_K_cm²": {"HSE06": 5.4e-17, "DD-r²SCAN": 5.2e-18, "HISS": 9.7e-18, "r²SCAN": 6.5e-17}, "its_range_among_the_hybrids_in_decades": 1.0, "in_HSE06": {"coupling_eV_per_u½Å": 0.0047, "coupling_taken_at": "Hf_Ga–v_Ga(+2)", "Sommerfeld_factor_at_300_K": 15.0, "coefficient_at_300_K_cm³_per_s": 1.2e-09, "cross_section_cm²": {"150 K": 6.1e-17, "450 K": 4.7e-17}, "its_activation_energy_near_300_K_eV": -0.01}}, "hole_capture": {"reaction": "Hf_Ga–v_Ga(+1) + h⁺ → Hf_Ga–v_Ga(+2)", "centre": "repulsive", "energy_released_eV": {"HSE06": 1.24, "DD-r²SCAN": 1.98, "HISS": 1.82, "r²SCAN": 0.37}, "barrier_rests_on_an_extended_curve_in": "HSE06, DD-r²SCAN and HISS", "barrier_on_the_curves_eV": {"HSE06": 0.04, "DD-r²SCAN": 0.0, "HISS": 0.01}, "Marcus's_barrier_eV": {"HSE06": 0.07, "DD-r²SCAN": 0.0, "HISS": 0.02}, "emitted_light_eV": {"DD-r²SCAN": 0.36, "HISS": 0.1}, "absorbed_light_that_frees_the_carrier_eV": {"HSE06": 3.79, "DD-r²SCAN": 4.67, "HISS": 4.57, "r²SCAN": 2.57}, "doubts_on_the_cross_section": "The coupling along the line is very weak, as it is where symmetry forbids it, so other vibrations, or a band just past the edge, may carry the capture. A point charge overstates the repulsion of so heavy or weakly screened a carrier.", "direct_multiphonon_cross_section_at_300_K_cm²": {"HSE06": 3.6e-21, "DD-r²SCAN": 9.3e-21, "HISS": 7e-21, "r²SCAN": 1.7e-23}, "its_range_among_the_hybrids_in_decades": 0.4, "in_HSE06": {"coupling_eV_per_u½Å": 0.0018, "coupling_taken_at": "Hf_Ga–v_Ga(+2)", "Sommerfeld_factor_at_300_K": 1.4e-05, "coefficient_at_300_K_cm³_per_s": 2.2e-14, "cross_section_cm²": {"150 K": 1e-22, "450 K": 1.9e-20}, "its_activation_energy_near_300_K_eV": 0.12}}, "agreement_between_methods": {"the_level_lies": {"in the gap's lower half": "HSE06, DD-r²SCAN, HISS and r²SCAN"}, "the_lower_barrier_on_the_curves_is": {"neither, within 0.05 eV or both too high": "HSE06", "the hole's": "DD-r²SCAN and HISS", "the electron's": "r²SCAN"}, "the_electron's_capture_is": {"inverted": "HSE06, DD-r²SCAN, HISS and r²SCAN"}, "the_hole's_capture_is": {"not inverted": "HSE06 and r²SCAN", "inverted": "DD-r²SCAN and HISS"}, "range_of_λ_among_the_hybrids_as_percent_of_its_mean": 11}, "atoms_in_HSE06": {"orbital_that_takes_the_carrier": "By Löwdin's projections at x = 0.5 and one k-point, which can make like atoms differ, it has 42% on O1 (mostly p) and 39% on O2 (mostly p), and 1% on the half of the atoms that is furthest from the defect.", "bonds_and_near_distances_that_change_most_Å_from_+2_to_+1": ["Ga2–O9 2.175 → 3.087", "Ga2–O1 2.736 → 1.975", "Ga3–O2 2.527 → 2.124", "O9–Ga5 2.070 → 1.934", "Ga4–O9 2.093 → 1.968", "O2–O1 1.187 → 1.295"], "columns": "atom | place at x = 0, in Å from the defect's middle | move to x = 1, in Å | moments at x = 0 and 1, in μB | Bader charges likewise", "nearest_atoms": ["Hf1 | -0.51 2.67 -0.04 | -0.02 -0.08 -0.01 | 0.01 0.00 | 2.67 2.68", "O1 | -0.15 -1.03 -0.24 | 0.15 -0.22 0.00 | 1.00 0.44 | 0.04 -0.37", "O2 | -0.67 -0.43 -1.12 | 0.19 -0.21 -0.15 | 0.87 0.49 | -0.10 -0.36", "O3 | 0.77 1.39 0.33 | 0.03 -0.01 0.01 | 0.01 0.00 | -1.26 -1.26", "O4 | -0.77 2.88 -2.00 | 0.01 -0.01 0.00 | 0.00 0.00 | -1.35 -1.36", "O5 | -1.77 2.94 1.47 | 0.00 -0.01 -0.01 | 0.00 0.00 | -1.36 -1.37", "O6 | 0.57 4.33 0.24 | -0.02 -0.05 -0.01 | 0.00 0.00 | -1.33 -1.33", "Ga1 | 2.82 -1.65 0.63 | -0.01 0.02 0.01 | 0.00 0.01 | 2.01 2.01", "O7 | -1.77 -0.06 1.49 | 0.00 0.00 -0.02 | 0.02 0.01 | -1.31 -1.31", "Ga2 | -1.00 -3.63 -0.23 | 0.46 0.49 0.10 | 0.01 0.01 | 1.97 1.97", "Ga3 | -0.39 -1.82 -3.21 | -0.04 0.02 0.16 | 0.02 0.01 | 2.04 2.04", "O8 | -3.81 1.46 2.04 | -0.01 0.00 -0.01 | 0.00 0.00 | -1.35 -1.35", "Ga4 | -3.64 -3.08 0.73 | 0.05 -0.06 -0.10 | 0.00 0.00 | 2.04 2.05", "O9 | -2.94 -4.56 -0.57 | -0.26 -0.08 0.00 | 0.00 0.00 | -1.34 -1.34", "Ga5 | -3.50 -6.17 0.60 | -0.04 0.00 -0.03 | 0.00 0.00 | 2.05 2.05"]}, "curves_in_HSE06": {"columns": "x | Q in u½Å | the cell's energy in eV above its own minimum, of Hf_Ga–v_Ga(+2) | of Hf_Ga–v_Ga(+1). Brackets mark a point that the curve leaves out, as one charge's electrons are changing their state there or before it, and a dash one that wasn't obtained.", "points": ["-0.68 | -4.67 | 2.697 | –", "-0.56 | -3.86 | 1.483 | –", "-0.42 | -2.91 | 0.660 | –", "-0.29 | -2.01 | 0.258 | (3.220)", "0.00 | 0.00 | 0.000 | 2.253", "0.17 | 1.15 | 0.049 | 1.736", "0.33 | 2.30 | 0.175 | 1.252", "0.50 | 3.45 | 0.363 | 0.801", "0.67 | 4.59 | 0.613 | 0.407", "0.83 | 5.74 | 0.900 | 0.117", "1.00 | 6.89 | (1.152) | 0.000", "1.19 | 8.19 | (1.482) | 0.208", "1.31 | 9.04 | (1.948) | 0.641", "1.44 | 9.92 | – | 1.450", "1.56 | 10.74 | – | 2.661"]}, "host_crystal": {"primitive_cell_Å": ["0.0000 3.0398 0.0000", "-1.3888 0.0000 5.6410", "6.1283 -1.5199 0.0022"], "supercell_matrix": [[-2, -2, -1], [-4, 1, 0], [1, -1, -2]], "nearest_image_Å": 12.6, "means_over_directions_in_r²SCAN": {"optical_permittivity": 3.78, "static_permittivity": 11.0, "mean_longitudinal_optical_phonon_meV": 80}, "masses_of_one_band_and_valley_in_HSE06": {"electron": {"density_of_states": 0.27, "harmonic_mean": 0.27}, "hole": {"density_of_states": 3.7, "harmonic_mean": 3.6}}}, "notes_on_the_results": {"notes_with_values_in_HSE06_unless_they_name_another_method": ["In r²SCAN the search's lowest Hf_Ga–v_Ga(+2) had a net spin of 4 μB, but that method's values here are at HSE06's spin.", "Hf_Ga–v_Ga(+1) is never the lowest charge (a negative U), by at least 0.20 eV: +2 and 0 are equal at 1.04 eV from the valence band's edge.", "In r²SCAN the search's lowest Hf_Ga–v_Ga(+1) had a net spin of 3 μB, but that method's values here are at HSE06's spin.", "In the search for starts this pair at +2 lay above its separated parts at every Fermi level, so there it isn't bound, and would last only while they can't move.", "When the search's Hf_Ga–v_Ga(+2), which is 0.39 eV above the lowest, was given an electron, it relaxed to a state 0.46 eV above the lowest Hf_Ga–v_Ga(+1).", "In HSE06, DD-r²SCAN and HISS the carrier changes its orbital on the defect between the minima. The curves keep to one orbital, so barriers beyond that change are less sure.", "In HSE06, DD-r²SCAN, HISS and r²SCAN an atom moves by over 0.6 Å, so one straight vibration describes the change only roughly."]}, "run_times": ["HSE06 relaxation and search for lower electronic states in our DFT code, 4 runs (169 atoms): 29 to 55 s each on one H100.", "HSE06 in our DFT code: both charges' relaxations, the points of both curves, and the searches for lower electronic states (169 atoms): 271 s on one H100.", "HSE06 relaxation of the perfect supercell, and band edges in the primitive cell, in our DFT code (170 atoms): 19 s on one H200.", "HSE06 electron–phonon couplings with the band edges in our DFT code (169 atoms): 215 s on one H100.", "DD-r²SCAN in our DFT code: both charges' relaxations, the points of both curves, and the searches for lower electronic states (169 atoms): 416 s on one H100.", "DD-r²SCAN relaxation of the perfect supercell, and band edges in the primitive cell, in our DFT code (170 atoms): 17 s on one H200.", "HISS in our DFT code: both charges' relaxations, the points of both curves, and the searches for lower electronic states (169 atoms): 399 s on one H100.", "HISS relaxation of the perfect supercell, and band edges in the primitive cell, in our DFT code (170 atoms): 51 s on one H200.", "r²SCAN in our DFT code: both charges' relaxations, the points of both curves, and the searches for lower electronic states (169 atoms): 1,540 s on 32 vCPUs (AMD EPYC 9755).", "r²SCAN relaxation of the perfect supercell, and band edges in the primitive cell, in our DFT code (170 atoms): 20 s on 32 vCPUs (AMD EPYC)."]}